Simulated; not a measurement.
{"formula": "Co2NiGa3", "space_group": "P-3m1", "property": "magnetic ground state among collinear orders", "method": {"name": "r²SCAN", "program": "dft", "known_error": "On metals of V to Ni other than oxides and halides in our tests, it told rightly whether a magnet has a net moment or is an antiferromagnet in 82 of 96, made strong magnets' net moments 14% too large on average, and gave moments to 13 of 22 that have no magnetic order. Its competing phases and elements may have used any of our builds. Put on one zero, their energies agreed within 0.13 meV per atom in nine of ten, but about one magnetic run in fifty ended in another state."}, "notes": ["The moments are spins alone, and a site's is that within a sphere whose radius is about 0.4 of its atom's shortest bond.", "A label such as Co1 counts that element's sites, in the structure's order.", "r²SCAN puts the magnetic metals Cr, Fe and Co too low in energy beside many of their compounds, so one that has been made can seem unstable, most of all where that element is among its competing phases.", "Plain r²SCAN's moments in the antiferromagnetic metals that we tested were about right where the measured ones are large, but 1 to 2 μB too high where those are about 2 μB or less. Plain r²SCAN also gives moments, small or large, to many metals that have no magnetic order."], "caution": "Some of these results are doubtful; see the notes after them.", "structure": {"cell": {"a": 4.065, "c": 9.974}, "sites": [["Co", "1a", 0, 0, 0], ["Co", "1b", 0, 0, 0.5], ["Co", "2d", "1/3", "2/3", 0.1684], ["Ni", "2d", "1/3", "2/3", 0.6658], ["Ga", "2c", 0, 0, 0.2469], ["Ga", "2d", "1/3", "2/3", 0.416], ["Ga", "2d", "1/3", "2/3", 0.9192]], "relaxed_in": "r²SCAN", "starting_structure": "a calculated one from the Alexandria database"}, "values": {"magnetic_order": "antiferromagnetic", "kind_of_order_is_decided_in_this_method": false, "net_moment_μB_per_formula_unit": 0.0, "site_moments_μB": {"Co1": [0.39, -0.39], "Co2": [1.36, -1.36], "Co3": [1.22, -1.22], "Ni": [0.1, -0.1]}, "list_of_orders": [{"order": "parallel spins", "energy_meV_per_magnetic_atom": 0}, {"order": "the ground state's order (spins opposed in 1/3 of the Co1–Co3 pairs at 2.88 Å and 2/3 of the Co2–Co3 pairs at 4.04 Å)", "energy_meV_per_magnetic_atom": 12.4}, {"order": "spins opposed in 1/3 of the Co1–Co3 pairs at 2.88 Å and half of the Co2–Co3 pairs at 4.04 Å", "energy_meV_per_magnetic_atom": 46}]}, "ground_state": {"method": "r²SCAN", "program": "dft", "energy_above_hull_meV_per_atom": 23}, "notes_on_the_results": {"notes": ["By their coarse meshes of k-points, the list's energies can be several meV off.", "The magnetic order is undecided, since the lowest states are too close to rank with confidence. One of them has a net moment of 1.9 μB per formula unit, and the values are for another. Spins are opposed in 2/3 of the Co2–Co3 pairs at 4.06 Å and in 2/3 of the Co2–Co2 pairs at 4.06 Å. The spins form alternating (012) layers, 2.9 Å apart.", "This is the lowest state found from 14 collinear starts. The list's distances and energies, per magnetic atom, are from rougher runs with fewer k-points, on the structure relaxed from parallel spins. With the two compared states relaxed and with the full k-points, this state lies 0.5 meV per magnetic atom below parallel spins. The list leaves out further states, from +46 up. The atoms that count as magnetic here are 3/4 of the Co.", "In its magnetic order, a distortion strains the crystal by up to 0.9%, which is averaged out in the structure that is given."]}}